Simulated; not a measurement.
{"formula": "ZrCoGa", "space_group": "P-62m", "property": "electron–phonon coupling and superconductivity", "method": {"name": "An attempt at harmonic phonons and their coupling to the electrons by linear response in r²SCAN, without spin–orbit coupling", "program": "dft", "known_error": "In our tests, several metals that have been made had an imaginary phonon in PBEsol, and of the 48 that didn't, three had one in r²SCAN."}, "notes": ["The run wasn't on the structure given, but on the one to which it relaxes again in r²SCAN without moments.", "The remaining notes are on the crystal's structure and ground state.", "r²SCAN puts the magnetic metals Cr, Fe and Co too low in energy beside many of their compounds, so one that has been made can seem unstable, most of all where that element is among its competing phases.", "r²SCAN can give a metal moments that are too large, or that the real one lacks, and can choose the wrong order."], "caution": "The crystal's structure or ground state is in some doubt; see the notes after the results.", "values": {"electron_phonon_coupling_lambda": null, "superconducting_temperature_K": null}, "structure": {"cell": {"a": 7.006, "c": 3.277}, "sites": [["Zr", "3f", 0.3998, 0, 0], ["Co", "1a", 0, 0, 0], ["Co", "2d", "1/3", "2/3", 0.5], ["Ga", "3g", 0.7348, 0, 0.5]], "relaxed_in": "r²SCAN", "starting_structure": "a calculated one from the Materials Project"}, "ground_state": {"method": "r²SCAN", "program": "dft", "energy_above_hull_meV_per_atom": 5, "magnetic_order": "ferrimagnetic", "kind_of_order_is_decided_in_this_method": false}, "notes_on_the_results": {"notes": ["No value is given. The ground state has moments, which a run in PBEsol didn't keep, and this calculation is of the crystal without them.", "In r²SCAN it has an imaginary harmonic phonon, of 11.7i meV at q = (0.5, 0, 0.5) in the reciprocal axes of the cell that is given. The crystal may distort, or be held by its atoms' own motion, or the functional may be wrong. In that phonon, Co has 69% of the atoms' mean square displacement and Ga 29%. That displacement is 69% along c and 31% in the plane of a and b. Of the mean square motion between Co and its nearest neighbours (Ga and Zr), 16% is along the bonds and the rest across them.", "The remaining notes are on the crystal's structure and ground state.", "The magnetic order is undecided, since most of the net moment is that of Co spins, alone or in chains or layers, on which the other spins' couplings largely cancel, and no order was obtained that differs only in that these alternate."]}, "run_times": {"this_property": ["r²SCAN single point, 2 runs (9 atoms): 13 s (112 k-points) and 54 s (735 k-points) on 4 vCPUs (Intel Xeon).", "r²SCAN relaxation (9 atoms, 297 k-points, 6 steps): 64 s on 4 vCPUs (Intel Xeon).", "r²SCAN DFPT electron–phonon coupling with its ground state, Boltzmann resistivity and Eliashberg equations, stopped early after an imaginary phonon (9 atoms, 128 k-points, 16-point q-mesh): 2.2 min on 60 vCPUs (Intel Xeon).", "Together these used 2.3 vCPU-hours."]}}